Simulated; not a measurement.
{"formula": "Cs2NaCeF6", "space_group": "Fm-3m", "property": "magnetic ordering temperature, exchange couplings and magnons", "method": {"name": "r²SCAN+U (U = 1 eV on Ce) fit to collinear orders' energies, with a classical Monte Carlo", "program": "The DFT code and UppASD 6.0.2", "known_error": "Our tests had too few crystals with such spins to give its error."}, "notes": ["These values belong to the calculated collinear order, which may well not be the real one, and another order would have others.", "The couplings are from the energies of collinear orders, with the relaxed crystal held. 10 runs were made, in cells of up to 40 atoms. The k-meshes have 12 to 36 points.", "The remaining notes are on the crystal's structure and ground state.", "In our tests on UO₂, CeO₂ and CeF₃, the gap in r²SCAN+U was about 1 to 3 eV too narrow (against the measured gaps in Chen and Kaltsoyannis, J. Phys. Chem. C 126, 11426, 2022; Lukens et al., Chemical Science, 2023; and Itoh et al., Journal of Luminescence, 2009).", "r²SCAN+U can choose the wrong magnetic order, or give one to a crystal that really has none."], "caution": "Some of these results are doubtful; see the notes after them.", "structure": {"cell": {"a": 9.205}, "sites": [["Cs", "8c", 0.25, 0.25, 0.25], ["Na", "4a", 0, 0, 0], ["Ce", "4b", 0.5, 0.5, 0.5], ["F", "24e", 0.2507, 0, 0]], "relaxed_in": "r²SCAN+U (U = 1 eV on Ce)", "starting_structure": "a calculated one from the Materials Project"}, "values": {"curie_temperature_K": null}, "ground_state": {"method": "r²SCAN+U", "program": "dft", "energy_above_hull_meV_per_atom": 3, "magnetic_order": "ferromagnetic", "kind_of_order_is_decided_in_this_method": false}, "notes_on_the_results": {"notes": ["Because of the f moments of Ce, none of the figures below is given as a value.", "They are fitted to E = −Σ J e·e over pairs of unit vectors, so a positive J favours parallel spins. There are 2 couplings, out to 9.2 Å, which take in those of longer bonds. The fit misses the energies by 0.00 meV per spin, where those energies span 0.00 meV per spin. The spins are Ce 1.0 μB, by the orders' net moments. Spin–orbit coupling is left out, and the functional describes the f moments of Ce badly, so what follows may be far from the truth.", "No coupling reaches 0.01 meV, so its spins are as good as free, and there are no values.", "The remaining notes are on the crystal's structure and ground state.", "The magnetic order is undecided, since the lowest states are too close to rank with confidence."]}, "run_times": {"this_property": ["r²SCAN+U single point, 4 runs (20 atoms, 36 k-points, spin-polarised): 47 to 54 s each on 4 vCPUs (Intel Xeon), summing to 3.3 min.", "r²SCAN+U single point, 6 runs (40 atoms, spin-polarised): from 20 s to 67 s (both of those: 12 k-points) on 16 vCPUs, summing to 3.7 min.", "Together these used 72 vCPU-minutes."]}}